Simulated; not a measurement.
{"formula": "LiNbO3", "space_group": "R-3", "property": "point defect", "of": {"defect": "interstitial H"}, "method": {"name": "DD-RSH-CAM supercell at one k-point, with the atoms held where r²SCAN left them after a search in PBEsol, and corrected for its size", "program": "VASP 6.6.1, with our DFT code for the band gap and the permittivities, and pydefect 0.10.1 for the correction", "known_error": "Hydrogen's levels were 0.13 eV from measured ones on average in eight semiconductors, though in wide gaps it came out deep where a shallow state is also seen."}, "notes": ["Charges from +1 to −3 were calculated, in a supercell of 80 atoms whose images lie 10.4 Å apart. There, at one mean-value k-point, away from Γ, VASP relaxed 16 defect structures with PBEsol, and then, with r²SCAN, the best at each charge that the defect held. A relaxation stops, often at its first step in the second functional, once it is predicted to gain under 4 meV more in the first or 8 meV in the second, and that gain is counted. One that runs out of steps may have up to 50 meV left. The size correction (after Kumagai and Oba) uses a static permittivity of 11 to 27 by axis.", "VASP then ran DD-RSH-CAM on four of the defect's structures and on the perfect cell, with the atoms held. Those are the states that were stable in r²SCAN or might become so, and the hybrid hasn't tested any other charge. The valence-band top is the perfect cell's highest level, moved by r²SCAN's step from its k-point to the true top, and the gap of 6.8 eV is DD-RSH-CAM's by our DFT code. DD-RSH-CAM's share of exact exchange falls from 100% at short range to 24% at long range, which is the inverse of the crystal's electronic permittivity, and is half way between at 0.3 Å. Where a band edge is made of d levels whose shell isn't full, DD-RSH-CAM's gap can be far too wide: by 1 to 3 eV in the monoxides from MnO to NiO (Liu et al., 2020, J. Phys.: Condens. Matter 32, 015502). In our tests it is 0.7 eV too wide in TiO₂, whose shell is empty, and in LiCoO₂, whose cobalt has no moment, it is 6.5 eV where HSE06 gives 4.2.", "Only its likeliest places were calculated, so a lower one may have been missed. Only the nearest neighbours are listed, so longer bonds may be left out.", "The remaining notes are on the crystal's structure and ground state.", "A real form can lie above another if it is made at high pressure or temperature. DFT can also misrank two forms, as r²SCAN puts rutile above anatase, and hcp Co above bcc.", "In a wide-gap oxide of Ti, V, Nb, Ta, Mo or W, the gap in r²SCAN is typically 0 to 15% below the measured edge of absorption, by our tests."], "caution": "Some of these results are doubtful; see the notes after them.", "structure": {"cell": {"a": 5.209, "c": 14.218}, "sites": [["Li", "6c", 0, 0, 0.1432], ["Nb", "6c", 0, 0, 0.3562], ["O", "18f", 0.0289, 0.3173, 0.2556]], "relaxed_in": "r²SCAN", "starting_structure": "a measured one from the Crystallography Open Database"}, "values": {"host_band_gap_eV": 6.84, "stable_charges": [1, 0, -1], "transition_levels": [{"charges": "+1/0", "above_valence_band_eV": 5.16, "below_conduction_band_eV": 1.68}, {"charges": "0/-1", "above_valence_band_eV": 5.24, "below_conduction_band_eV": 1.61}]}, "ground_state": {"method": "r²SCAN", "program": "our DFT code", "energy_above_hull_meV_per_atom": 31, "magnetic_order": "none"}, "notes_on_the_results": {"notes": ["As the Fermi level rises through the gap, the defect's charge goes from +1 to 0, then −1. (+1/0) lies 5.16 eV above the valence-band top and 1.68 eV below the conduction-band bottom. (0/−1) lies 5.24 eV above the valence-band top and 1.61 eV below the conduction-band bottom.", "Counting from the valence-band top, the study from r²SCAN's energies, in HSE06's gap of 5.5 eV, has (+1/−1) at 4.07 eV. That puts (+1/−1) 1.42 eV below HSE06's conduction-band bottom.", "At a charge of +1, it has 1 O at 1.00 Å. At a charge of 0, with one unpaired electron and 62% of the atoms' spin on one Nb, it has 1 O at 0.99 Å. At a charge of −1, it has 2 Nb at 1.84 Å and 3 O at 2.24 Å.", "The charge 0 is stable by only 0.04 eV, which is within this method's error, so it may not be stable at all.", "The remaining notes are on the crystal's structure and ground state.", "The crystal lies 31 meV per atom above another structure of this formula, a measured one (COD 2101175) in space group R3c."]}, "run_times": {"this_property": ["Our DFT code, r²SCAN DFPT permittivity and Born charges with their ground state (10 atoms, 98 k-points, further k-points of its own for the field's response): 5 s on 16 vCPUs (AMD EPYC).", "Our DFT code, RPA@r²SCAN dielectric matrix at one q-point with its ground state (10 atoms, 4 k-points, 1,000 empty bands, 150 eV screening cutoff): 8 s on 16 vCPUs (AMD EPYC).", "Our DFT code, DD-RSH-CAM single point (10 atoms, 4×4×4 k-mesh): 18 s on 16 vCPUs (AMD EPYC).", "Our DFT code, DD-RSH-CAM's screened stand-in single point with band energies (10 atoms, 4×4×4 k-mesh, bands at 3 k-points): 26 s on 16 vCPUs (AMD EPYC).", "Our DFT code, r²SCAN single point (10 atoms, 98 k-points): 4 s on 4 vCPUs (AMD EPYC).", "Our DFT code, HSE06 single point with band energies (10 atoms, 4×4×4 k-mesh, bands at 3 k-points): 20 s on 16 vCPUs (AMD EPYC).", "Our DFT code, r²SCAN single point with band energies (10 atoms, 196 k-points, bands at 4 k-points): 6 s on 4 vCPUs (AMD EPYC).", "Our DFT code, r²SCAN DFPT Γ-point phonons, permittivity and Born charges with their ground state (10 atoms, 98 k-points, further k-points of its own for the field's response): 13 s on 16 vCPUs (AMD EPYC).", "pydefect, finite-size charge corrections, 26 runs: 2 to 3 s each on 4 vCPUs, summing to 64 s.", "Its runs, timed or not, include those on the perfect crystal, and the semilocal search for the defect's structures."]}}